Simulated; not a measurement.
{"formula": "MgNiF6", "space_group": "R-3", "property": "large polarons", "method": {"name": "r²SCAN+U (U = 2.4 eV on Ni), by Fröhlich's model and Feynman's solution of it, from the band masses, the Born charges and the vibrations at Γ", "program": "dft", "known_error": "In our tests on six simple semiconductors and halides, the electrons' coupling lay within 20% of the value that follows from measurements in five (listed by Devreese, arXiv:cond-mat/0004497) and was half of it in CuCl (whose measured phonon we took from memory), and holes, edges of d or f bands and compounds of Pb, Bi or Po weren't tested."}, "notes": ["Masses are in electron masses, at the polar phonons' energy from each band edge, and α is the Fröhlich coupling. The model leaves out short-range forces, which can trap a carrier whatever its α.", "Here k is in the reciprocal vectors of the cell that is given.", "The remaining notes are on the crystal's structure and ground state.", "In a compound of low-spin Fe, Co or Ni without moments, the gap in r²SCAN+U can be too wide as well as too narrow."], "caution": "Some of these results are doubtful; see the notes after them.", "structure": {"cell": {"a": 4.831, "c": 13.021}, "sites": [["Mg", "3a", 0, 0, 0], ["Ni", "3b", 0, 0, 0.5], ["F", "18f", 0.0193, 0.3086, 0.5789]], "relaxed_in": "r²SCAN+U (U = 2.4 eV on Ni)", "starting_structure": "a calculated one from the Materials Project"}, "values": {"electron_frohlich_coupling": 6.83, "electron_polaron_binding_meV": null, "electron_polaron_mass_m_e": null, "hole_frohlich_coupling": 6.55, "hole_polaron_binding_meV": null, "hole_polaron_mass_m_e": null, "mean_longitudinal_polar_phonon_meV": 62}, "ground_state": {"method": "r²SCAN+U", "program": "dft", "energy_above_hull_meV_per_atom": 0, "magnetic_order": "none"}, "notes_on_the_results": {"notes": ["ε∞ is 2.93 and ε₀ is 5.34, and 1/ε∞ − 1/ε₀, as a mean over directions, is 0.154. The longitudinal polar modes that screen most lie between 39 and 88 meV.", "Electrons, at the zone-boundary point k = (0, 0.5, 1): the conductivity mass is 7.6, and α uses ⟨√m⟩² = 8.7. Summed over the polar modes, α is 6.83, and with a mean phonon of 62 meV the length √(ħ/2mω) is 2.7 Å. The polaron is bound by 486 meV, and its mass is 260. With the band's anisotropy, the coupling is taken to add to the polaron's mass as α = 8.11 would in a round band. By direction and band, the masses run from about 3.8 to 20 or more, so one mass stands for them only roughly. The polaron's binding and mass count as no value, since so strongly coupled a carrier may well trap itself and hop, which a large polaron's model doesn't describe.", "Holes, at the zone-boundary point k = (0, 0.5, 1): the conductivity mass is 6.1, and α uses ⟨√m⟩² = 8.0. Summed over the polar modes, α is 6.55, and with a mean phonon of 62 meV the length √(ħ/2mω) is 2.8 Å. The polaron is bound by 462 meV, and its mass is 300. With the band's anisotropy, the coupling is taken to add to the polaron's mass as α = 8.61 would in a round band. By direction and band, the masses run from about 3.1 to 50 or more, so one mass stands for them only roughly. The polaron's binding and mass count as no value, since so strongly coupled a carrier may well trap itself and hop, which a large polaron's model doesn't describe."]}, "run_times": {"this_property": ["r²SCAN+U DFPT Γ-point phonons, permittivity and Born charges with their ground state (8 atoms, 196 k-points, further k-points of its own for the field's response): 21 s on 16 vCPUs (AMD EPYC).", "r²SCAN+U single point with band energies (8 atoms, 448 k-points, bands at 189 k-points): 17 s on 4 vCPUs (AMD EPYC).", "Together these used 6.7 vCPU-minutes."]}}